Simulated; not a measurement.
{"formula": "BaRu2O6", "space_group": "Pbam", "property": "refractive index and optical absorption", "method": {"name": "r²SCAN by independent particles, moved to HSE06's gap, without excitons, local fields, phonons or spin–orbit coupling", "program": "dft", "known_error": "We have no test on magnets, and in our tests on 54 other crystals with direct gaps over 1.2 eV, it missed the refractive index measured below the gap by 3% on average."}, "notes": ["The onsets share the error of HSE06's gap. In our one test on a magnet of a 4d or 5d metal HSE06's gap was about 2 eV wider than the measured one, and in 44 magnetic insulators of 3d metals it missed by 0.7 eV on average.", "The remaining notes are on the crystal's structure and ground state.", "r²SCAN can choose the wrong magnetic order, or give one to a crystal that really has none."], "caution": "Some of these results are doubtful; see the notes after them.", "values": {"refractive_index_at_long_wavelengths": 3.07, "electronic_permittivity": 9.42, "refractive_index_at_589_nm": 3.97, "refractive_index_at_589_nm_by_polarisation": {"along a": 3.58, "along b": 3.45, "along c": 4.75}, "birefringence_at_long_wavelengths": 0.652, "birefringence_at_589_nm": 1.291, "abbe_number": null, "onset_of_direct_absorption_at_1_per_μm_eV": 1.96, "onset_above_band_gap_eV": 0.28, "onset_of_direct_absorption_at_10_per_μm_eV": 2.45, "direct_absorption_at_589_nm_per_μm": 1.2, "efficiency_of_an_ideal_solar_cell_0.5_μm_thick_by_direct_absorption_percent": 19.9}, "structure": {"cell": {"a": 6.037, "b": 10.097, "c": 3.815}, "sites": [["Ba", "2a", 0, 0, 0], ["Ru", "4h", 0.0758, 0.3549, 0.5], ["O", "4g", 0.0846, 0.3519, 0], ["O", "4h", 0.1177, 0.7973, 0.5], ["O", "4h", 0.1935, 0.5357, 0.5]], "relaxed_in": "r²SCAN", "starting_structure": "a calculated one from the Open Quantum Materials Database"}, "ground_state": {"method": "r²SCAN", "program": "dft", "energy_above_hull_meV_per_atom": 62, "magnetic_order": "antiferromagnetic"}, "notes_on_the_results": {"notes": ["Every transition is moved up by 1.24 eV, which makes the least direct gap 1.71 eV, as in HSE06. The band gap in HSE06 is 1.68 eV, and without phonons nothing is absorbed between the two.", "The transition across r²SCAN's least direct gap is forbidden or nearly so: its Kane energy 2|p|²/m is under 0.01 eV. No transition at that point up to 3.0 eV higher has a mean Kane energy of 1 eV.", "Some polarisation reaches 1 per μm at 1.89 eV, and at 2.22 eV all of them do, a spread of 0.34 eV. By axis, it is first reached at 2.08 eV along a, 2.22 eV along b and 1.89 eV along c.", "Up to 9 eV, the mean ε₂, smoothed, has peaks of 29 at 2.7 eV, 8.4 at 4.5 eV and 6.2 at 7.0 eV.", "Light of 589 nm lies above the direct gap, so the index there is the real part of a complex one, which we haven't tested and which can change fast with the wavelength. The mean index rises by 2.6841 from 656 to 486 nm, for an Abbe number of 1.1, which doesn't count, since the crystal absorbs at or near those wavelengths.", "Sunlight (AM1.5G) offers 23.1 mA/cm² above the band gap of 1.68 eV, of which a film 500 nm thick on a mirror, with no reflection at its front, absorbs 15.8. With only the radiative loss of a perfect absorber with that gap, a film's efficiency would be 19.9%. That is as uncertain as the absorption near the edge.", "The shift exceeds the gap that it corrects, so the strength of the absorption near the edge is uncertain. Where that absorption is strong, the index is uncertain too, even at long wavelengths. In a magnet one shift for all transitions is crude, and those within an ion's own shell, which colour many such crystals, are missing.", "HSE06 can hold up moments and open a false gap in a compound of a 4d or 5d metal that is really a metal, as many ruthenates and molybdates are.", "The remaining notes are on the crystal's structure and ground state.", "The crystal lies 62 meV per atom above another structure of this formula, one built by analogy with a form of SrRu₂O₆, in space group P-31m.", "Without a U, the gap in r²SCAN of a compound with moments on an open d shell can be several times too narrow.", "The ground state leaves out spin–orbit coupling, which is strong on Ru, and can change or remove the moments, and with them the order and any gap."]}, "run_times": {"this_property": ["HSE06 single point with band energies (36 atoms, 18 k-points, bands at 7 k-points, spin-polarised): 2.1 min on 16 vCPUs (AMD EPYC).", "r²SCAN single point with independent-particle optics, 2 runs (36 atoms, 80 k-points, spin-polarised): 82 s (1 k-point for the optics, 101 empty bands) and 44 min (162 empty bands) on 16 vCPUs (AMD EPYC).", "Together these used 13 vCPU-hours."]}}